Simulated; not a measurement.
{"formula": "MnGeTeO6", "space_group": "P312", "property": "lattice thermal conductivity", "of": {"temperature_K": 600}, "method": {"name": "the phonons' Boltzmann equation with three-phonon, four-phonon and isotope scattering but none by spins, and wave-like tunnelling between branches, on forces from r²SCAN+U", "program": "The DFT code, phono3py 4.13 and FourPhonon 1.3, with our own scripts for the force constants", "known_error": "In our test of r²SCAN near 300 K on 44 crystals that are bonded in three dimensions, it lay typically 13% above single crystals' measured values and 50% above polycrystals', and one in ten was off by a factor of 2. None of those was a metal or a magnet, or held hydrogen."}, "notes": ["The crystal is taken as perfectly ordered, and any mixing of its elements on one kind of site, as in a solid solution, would usually lower the conductivity, and greatly if their masses differ widely.", "The conductivity is a mean over directions, for the perfect lattice as it is at 0 K, whether or not that survives to this temperature.", "The force constants were fitted to the forces in 40 randomly displaced supercells, with Born charges found by perturbation theory with PBEsol+U, on the crystal as relaxed in that, with a U of 3.9 eV on Mn.", "The strongest bonds set the cubic forces' share, which says little of a loosely held atom.", "The carriers' medians are weighted by the heat that each mode carries, and that of the free path needn't be the product of the other two. These medians follow whichever modes still carry the heat, so more scattering can raise them.", "The carriers' speed along a direction is only its part that way, and the figures that name no direction are of the mean.", "Branches are counted from the lowest at each wavevector.", "The phonons' mesh has 1,331 wavevectors, and a listed mode's share of the heat is that of all its equivalent wavevectors together. The modes nearest Γ also stand for the longer waves that the mesh misses, so their shares, and those of the lowest frequencies, depend on the mesh.", "Tunnelling between branches is in the conductivity, and is left out of the shares of the heat and of the medians.", "The heat capacity and the diffusivity too are the vibrations' alone.", "Wavevectors q are in the reciprocal axes of the conventional cell.", "The values leave out spin–orbit coupling.", "The remaining notes are on the crystal's structure and ground state.", "In our tests on oxides of divalent Mn or Ni, the gap in r²SCAN with a U was mostly too narrow, by up to 1.8 eV.", "r²SCAN+U can choose the wrong magnetic order, or give one to a crystal that really has none."], "values": {"conductivity_W_per_m_K": 5.1, "conductivity_by_axis_W_per_m_K": {"a": 6.1, "b": 6.1, "c": 3.0}, "isotopically_pure_conductivity_W_per_m_K": 5.1, "conductivity_in_100_nm_grains_W_per_m_K": 4.0, "conductivity_by_axis_within_one_100_nm_grain_W_per_m_K": {"a": 4.8, "b": 4.8, "c": 2.4}, "frequency_below_which_heat_is_carried_in_100_nm_grains_cm-1": {"50%": 96, "90%": 328}, "percent_of_heat_by_the_lowest_three_branches_in_100_nm_grains": 75, "lattice_thermal_diffusivity_mm2_per_s": 1.5, "isochoric_heat_capacity_MJ_per_m3_K": 3.32, "heat_carriers": {"median_free_path_nm": 17, "median_speed_km_per_s": 3.3, "median_lifetime_ps": 4.9, "percent_of_heat_capacity_that_carries_half_the_heat": 1.2}, "heat_carriers_along_the_best_direction": {"median_speed_km_per_s": 2.7, "median_lifetime_ps": 4.7, "percent_of_heat_capacity_that_carries_half_the_heat": 0.69}, "heat_carriers_along_the_worst_direction": {"median_speed_km_per_s": 1.9, "median_lifetime_ps": 5.3, "percent_of_heat_capacity_that_carries_half_the_heat": 0.56}, "frequency_below_which_heat_is_carried_cm-1": {"50%": 89, "90%": 268}, "percent_of_heat_by_frequency_cm-1": {"0 to 50": 15, "50 to 100": 45, "100 to 150": 21, "150 to 200": 4, "200 to 250": 4, "250 to 300": 3, "300 to 350": 3, "350 to 400": 2, "over 400": 4}, "percent_of_heat_by_branch": {"1": 18, "2": 28, "3": 35, "4": 1, "5": 1, "6": 0, "7 to 27": 17}, "modes_that_carry_the_most_heat": [{"branch": 3, "at": "q = (1/11, 0, 0)", "equivalent_wavevectors": 6, "frequency_cm-1": 52, "speed_km_per_s": 7.3, "lifetime_ps": 20, "percent_of_heat": 7.7}, {"branch": 3, "at": "q = (1/11, 0, 1/11)", "equivalent_wavevectors": 12, "frequency_cm-1": 58, "speed_km_per_s": 6.5, "lifetime_ps": 8.5, "percent_of_heat": 4.3}, {"branch": 2, "at": "q = (1/11, 0, 1/11)", "equivalent_wavevectors": 12, "frequency_cm-1": 33, "speed_km_per_s": 3.5, "lifetime_ps": 20, "percent_of_heat": 2.9}, {"branch": 2, "at": "q = (1/11, 0, 0)", "equivalent_wavevectors": 6, "frequency_cm-1": 27, "speed_km_per_s": 3.9, "lifetime_ps": 24, "percent_of_heat": 2.5}, {"branch": 3, "at": "q = (0, 0, 1/11)", "equivalent_wavevectors": 2, "frequency_cm-1": 34, "speed_km_per_s": 5.2, "lifetime_ps": 35, "percent_of_heat": 2.2}, {"branch": 3, "at": "q = (2/11, 0, 1/11)", "equivalent_wavevectors": 12, "frequency_cm-1": 104, "speed_km_per_s": 6.6, "lifetime_ps": 5.1, "percent_of_heat": 2.1}, {"branch": 3, "at": "q = (1/11, 1/11, 0)", "equivalent_wavevectors": 6, "frequency_cm-1": 89, "speed_km_per_s": 7.0, "lifetime_ps": 7.3, "percent_of_heat": 1.9}, {"branch": 1, "at": "q = (1/11, 0, 1/11)", "equivalent_wavevectors": 12, "frequency_cm-1": 33, "speed_km_per_s": 3.4, "lifetime_ps": 12, "percent_of_heat": 1.7}], "heat_capacity_weighted_anharmonic_linewidth_percent_of_frequency": 2.7, "cubic_forces_at_classical_thermal_displacements_percent_of_harmonic": 17, "four_phonon_percent_of_heat_carrying_phonons_scattering": 9, "tunnelling_percent_of_conductivity": 8}, "structure": {"cell": {"a": 5.012, "c": 4.697}, "sites": [["Mn", "1a", 0, 0, 0], ["Ge", "1d", "1/3", "2/3", 0.5], ["Te", "1f", "2/3", "1/3", 0.5], ["O", "6l", 0.0045, 0.3655, 0.7235]], "relaxed_in": "r²SCAN+U (U = 1.7 eV on Mn)", "starting_structure": "a calculated one from the Open Quantum Materials Database"}, "ground_state": {"method": "r²SCAN+U", "program": "dft", "energy_above_hull_meV_per_atom": 0, "magnetic_order": "antiferromagnetic"}, "notes_on_the_results": {"notes": ["The forces are those of the antiferromagnetic state that was calculated, at 0 K. Its spins then have less symmetry than the crystal, so the fit averages the force constants over their domains, and misses the harmonic forces by 0.9%. Heat that the spins carry is left out, and so is their scattering of phonons. That scattering would lower the lattice's part, above all where the spins are disordered. In our test at 300 K, MnF₂, MnO and MnTe, and NiO and Fe₂O₃ with a U, came out at 0.7 to 1.4 times their measured conductivities, but Cr₂O₃ at 3.4 times.", "The conductivity would be 10% higher without four-phonon scattering, and 1% higher in the relaxation-time approximation.", "Our own correction for the longest sound waves, which phono3py's mesh samples poorly, gives 9% of the conductivity.", "The grains' walls are taken to scatter every phonon. The conductivity in grains includes 0.39 W/(m K) of tunnelling, which was calculated again with the walls' scattering added to the modes' widths. The values by axis within one grain include tunnelling.", "Tunnelling isn't calculated again for the mean values without four-phonon scattering and with one isotope of each element, but is held at 0.38 W/(m K).", "By the fitted force constants, the lowest optical mode at Γ is 160 cm⁻¹, moving the atoms mostly along c, with 56% of its kinetic energy on Ge and 37% on Te; and the lowest mode of the waves that double the cell, at A, is 73 cm⁻¹, moving the atoms mostly perpendicular to c, with 44% of its kinetic energy on Te, 30% on O and 25% on Ge. A mode can be low because its atoms are heavy, so these shares needn't show which atom is held most loosely.", "A separate calculation of its harmonic spectrum, by frozen waves, found no imaginary mode at its own wavevectors."]}, "run_times": {"this_property": ["Drawing of randomly displaced supercells: 4 s on 4 vCPUs (AMD EPYC).", "r²SCAN+U single point, 44 runs (spin-polarised): from 14 s (108 atoms, 4 k-points) to 2.2 min (180 atoms, 6 k-points) on 16 vCPUs, summing to 33 min.", "PBEsol+U single point, 2 runs (36 atoms, spin-polarised): 18 s (30 k-points) and 41 s (120 k-points) on 16 vCPUs (AMD EPYC).", "PBEsol+U relaxation (36 atoms, 30 k-points, spin-polarised, 6 steps): 28 s on 16 vCPUs (AMD EPYC).", "PBEsol+U single point with band energies, 3 runs (36 atoms, 120 k-points, spin-polarised): from 49 s (bands at 15 k-points) to 76 s (bands at 43 k-points) on 16 vCPUs, summing to 3.0 min.", "PBEsol+U DFPT permittivity and Born charges with their ground state (36 atoms, 36 k-points, further k-points of its own for the field's response, spin-polarised): 1.9 min on 16 vCPUs (AMD EPYC).", "phono3py and FourPhonon, phonon Boltzmann transport with three-phonon scattering and randomly sampled four-phonon processes, after a fit of force constants to given forces (9 atoms, 1,331 three-phonon q-points): 4.3 min on 16 vCPUs (AMD EPYC).", "Together these used 12 vCPU-hours."]}}